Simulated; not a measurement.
{"formula": "La2TiPt3Ga4", "space_group": "P-4m2", "property": "optical response and colour of a metal", "method": {"name": "r²SCAN", "program": "dft", "known_error": "In our tests on 21 metals, its reflectance near 633 nm missed the measured one by 4 percentage points in the median, but by 19 to 28 in copper, TiN and AuAl₂, and in an earlier test by 38 in VN."}, "notes": ["The spectrum is that of independent particles, without local fields or spin–orbit coupling. The free electrons' damping isn't calculated, but taken as 0.1 eV. The transitions between bands are smeared by 0.1 eV, and their lifetimes, which would smooth peaks and dips, are left out.", "A reflectance is a flat surface's at normal incidence, and the colour is that of its mirror reflection in daylight. They and ε are means over polarisations. The film is free-standing and has that mean ε, and the sunlight is AM1.5G. The sphere is far smaller than the wavelength, and a value for a range is a mean over photon energy.", "r²SCAN misplaces the f levels of La, so the transitions from or to them are unreliable.", "The lowest plasmon is taken as the first energy at which ε₁ rises through zero with an ε₂ under 2, or under 5 if that zero is sharp. The strongest peak of energy loss can lie far higher. Over 8 eV ε₁ often grazes zero, so the plasmon can be many eV wide, and another zero could have counted. Its energy hasn't been tested against measurement."], "structure": {"cell": {"a": 4.24, "c": 11.002}, "sites": [["La", "2g", 0, 0.5, 0.2538], ["Ti", "1a", 0, 0, 0], ["Pt", "1b", 0.5, 0.5, 0], ["Pt", "2g", 0, 0.5, 0.6288], ["Ga", "1c", 0.5, 0.5, 0.5], ["Ga", "1d", 0, 0, 0.5], ["Ga", "2g", 0, 0.5, 0.8591]], "relaxed_in": "r²SCAN", "starting_structure": "a calculated one from the Alexandria database"}, "values": {"unscreened_plasma_energy_of_free_electrons_eV": 3.9, "least_unscreened_plasma_energy_over_polarisations_eV": 2.94, "polarisation_of_plasmon_and_onset": "across c", "lowest_plasmon_eV": 13.82, "interband_onset_eV": null, "reflectance_percent": {"450 nm": 46, "550 nm": 52, "633 nm": 62, "650 nm": 62}, "permittivity_at_633_nm": {"ε1": -7.9, "ε2": 18}, "interband_ε2": {"0.5 eV": 48, "0.75 eV": 37, "1 eV": 37, "1.25 eV": 36, "1.5 eV": 26, "2 eV": 16, "3 eV": 9.8, "5 eV": 7.6}, "plasmonic_quality_−ε1/ε2_at_633_nm": 0.45, "colour_CIELAB": {"L*": 79, "a*": 3, "b*": 7, "C*": 8}, "sunlight_absorbed_by_an_opaque_piece_percent": 40, "daylight_through_a_10_nm_film_percent": 31, "width_of_hyperbolic_range_eV": 0.0, "absorption_of_a_small_sphere_in_water_um2_per_um3": {"400 to 700 nm": 20, "700 to 1350 nm": 5.0}, "mean_interband_ε2_from_800_to_2500_nm": 36}, "ground_state": {"method": "r²SCAN", "program": "dft", "energy_above_hull_meV_per_atom": 60, "magnetic_order": "none"}, "notes_on_the_results": {"notes": ["The free electrons' plasma energy is 3.90 eV (4.3 across c and 2.9 along c). The plasmon is given for light polarised across c, where the crystal conducts best. That polarisation's ε₁ first rises through zero at 3.22 eV, but with an ε₂ of 9.3 that is too damped to count as a plasmon. The lowest zero that is sharp, or has little loss, is the plasmon at 13.82 eV.", "For light polarised across c, the ε₂ of the transitions between bands is already over 1 at 0.3 eV, the lowest energy that is looked at, so no onset is given. A clear window, in which it stays under 1 just above the plasmon, is looked for only where the plasmon lies under 5 eV.", "At 633 nm, depending on the polarisation, it reflects 59% across c and 66% along c, a contrast of 7 points.", "The absorption of a small sphere of it in water has no strong, clear peak between 0.5 and 5 eV, but rises to 59 μm² per μm³ by 5 eV. The sphere's plasmon needs ε₁ near −3.5 and a small ε₂.", "From 3.37 eV to 4.21 eV, ε₁ is negative for one polarisation and positive for another, and that is the widest of several such stretches. But to count as hyperbolic it has to be larger in size than ε₂ in both, and no such range is 0.05 eV wide. Within that stretch it comes nearest at 4.08 eV, where ε is −1.0 + 7.0i across c and 1.3 + 9.0i along c."]}, "run_times": {"this_property": ["r²SCAN single point with independent-particle optics (10 atoms, 300 k-points, 75-point k-mesh for the optics, 175 bands, k·p interpolation between the k-points): 91 s on 4 vCPUs (AMD EPYC)."]}}